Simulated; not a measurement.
{"formula": "NiPd2Pt", "space_group": "P4/mmm", "property": "band gap", "method": {"name": "HSE06, without phonons or spin–orbit coupling", "program": "dft", "known_error": "In our tests HSE06 closed several narrow gaps, of up to 0.3 eV, and an optical one of 0.75 eV. A zero can also be false where the real crystal has a lower symmetry."}, "notes": ["The remaining notes are on the crystal's structure and ground state.", "r²SCAN can give a metal moments that are too large, or that the real one lacks, and can choose the wrong order."], "caution": "The crystal's structure or ground state is in some doubt; see the notes after the results.", "values": {"band_gap_eV": 0.0}, "structure": {"cell": {"a": 2.744, "c": 7.448}, "sites": [["Ni", "1a", 0, 0, 0], ["Pd", "2h", 0.5, 0.5, 0.2271], ["Pt", "1b", 0, 0, 0.5]], "relaxed_in": "r²SCAN", "starting_structure": "a calculated one from the Alexandria database"}, "ground_state": {"method": "r²SCAN", "program": "dft", "energy_above_hull_meV_per_atom": 42, "band_gap_eV": 0.0, "band_gap_with_spin_orbit_eV": 0.0, "magnetic_order": "ferromagnetic"}, "notes_on_the_results": {"notes": ["Neither spin has a gap at the Fermi level in HSE06.", "The remaining notes are on the crystal's structure and ground state.", "The crystal lies 42 meV per atom above another structure of this formula, one built by analogy with a form of CoPd₂Pt, in space group P4mm."]}, "run_times": {"this_property": ["HSE06 single point with band energies (4 atoms, 288 k-points, bands at 8 k-points, spin-polarised): 2.7 min on 16 vCPUs (AMD EPYC).", "HSE06 single point (4 atoms, 288 k-points, spin-polarised): 26 s on 16 vCPUs (AMD EPYC).", "Together these used 50 vCPU-minutes."]}}